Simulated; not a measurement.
{"formula": "SrBiFeO4", "space_group": "P2_1/m", "property": "magnetic ground state among collinear orders", "method": {"name": "r²SCAN+U (U = 2.5 eV on Fe)", "program": "dft", "known_error": "On oxides and halides with a U in our tests, it told rightly whether a magnet has a net moment or is an antiferromagnet in 158 of 184, missed measured ordered moments by 0.3 μB on average, and gave an order to 10 of 11 that really have none. Its competing phases and elements may have used any of our builds. Put on one zero, their energies agreed within 0.13 meV per atom in nine of ten, but about one magnetic run in fifty ended in another state."}, "notes": ["The moments are spins alone, and a site's is that within a sphere whose radius is about 0.4 of its atom's shortest bond.", "A label such as O1 counts that element's sites, in the structure's order.", "The values with spin–orbit coupling rest on a further run, with no atom moved and the spins started along c. All the others leave it out.", "In our tests on oxides, the gap in r²SCAN with a U missed measured ones by 0.5 eV on average, and was about as often too wide as too narrow.", "With spin–orbit coupling a gap in r²SCAN+U is usually too narrow, so it needn't be nearer the real one than the gap without."], "caution": "Some of these results are doubtful; see the notes after them.", "structure": {"cell": {"a": 6.15, "b": 5.893, "c": 7.201, "beta": 114.79}, "sites": [["Sr", "2e", 0.2186, 0.25, 0.4676], ["Bi", "2e", 0.3284, 0.25, 0.0424], ["Fe", "2e", 0.784, 0.25, 0.7933], ["O", "2e", -0.016, 0.25, 0.6635], ["O", "2e", 0.0016, 0.25, 0.0739], ["O", "4f", 0.4361, 0.504, 0.2728]], "relaxed_in": "r²SCAN+U (U = 2.5 eV on Fe)", "starting_structure": "a calculated one from the Alexandria database"}, "values": {"magnetic_order": "antiferromagnetic", "kind_of_order_is_decided_in_this_method": true, "net_moment_μB_per_formula_unit": 0.0, "site_moments_μB": {"Fe": [3.69, -3.69], "O1": [0.22, -0.22], "O2": [0.16, -0.16], "O3": [0.13, -0.13]}, "with_spin_orbit": {"sizes_of_spin_moments_μB": {"Fe": 3.69, "O": 0.16}}, "without_it_on_the_same_k_points": {"sizes_of_spin_moments_μB": {"Fe": 3.69, "O": 0.16}}, "list_of_orders": [{"order": "the ground state's order (spins opposed in all of the Fe–Fe pairs at 4.24 Å, all at 6.15 Å, none at 7.20 Å and all at 7.25 Å)", "energy_meV_per_magnetic_atom": -5.5}, {"order": "spins opposed in half of the Fe–Fe pairs at 4.24 Å, all at 6.15 Å, all at 7.20 Å and none at 7.25 Å", "energy_meV_per_magnetic_atom": -4.8}, {"order": "spins opposed in half of the Fe–Fe pairs at 4.24 Å, all at 6.15 Å, none at 7.20 Å and all at 7.25 Å", "energy_meV_per_magnetic_atom": -4.6}, {"order": "spins opposed in half of the Fe–Fe pairs at 4.24 Å, none at 6.15 Å, all at 7.20 Å and all at 7.25 Å", "energy_meV_per_magnetic_atom": -4.6}, {"order": "parallel spins", "energy_meV_per_magnetic_atom": 0}]}, "ground_state": {"method": "r²SCAN+U", "program": "dft", "energy_above_hull_meV_per_atom": 107}, "notes_on_the_results": {"notes": ["By their coarse meshes of k-points, the list's energies can be several meV off.", "Spins are opposed in all of the Fe–Fe pairs at 4.24 Å and in none at 5.13 Å. The spins form (100) layers 2.4 to 3.2 Å apart, two up and two down.", "This is the lowest state found from 13 collinear starts. The list's distances and energies, per Fe, are from rougher runs with fewer k-points, on the structure relaxed from parallel spins. With the full k-points, and relaxed only where that promised a gain, this state lies 5.5 meV per Fe below parallel spins. Relaxing this order promised next to no gain, so its structure is the one to which the parallel start relaxed. The list leaves out further states, from −4.6 up."]}}